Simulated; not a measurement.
{"formula": "BiTeI", "space_group": "P3m1", "property": "the electronic permittivity and Born charges in a chosen functional, on the same structure", "method": {"name": "the electrons' response, starting from the crystal as relaxed in r²SCAN+rVV10", "program": "our DFT code", "settings": {"functional": "pbesol"}, "run_in": "PBEsol", "as_run": ["Our DFT code calculated the response to a field by perturbation theory in PBEsol, on the structure from r²SCAN+rVV10."], "by_quantity": ["birefringence: PBEsol, on the structure from r²SCAN+rVV10, of the electrons alone, at long wavelengths; in size", "electronic permittivity: PBEsol, on the structure from r²SCAN+rVV10", "refractive index: PBEsol, on the structure from r²SCAN+rVV10, of the electrons alone, at long wavelengths"], "in_general": "Perturbation theory in the chosen functional, with no U, gives the electrons' response to a uniform field, with local fields and exchange and correlation. The structure and magnetic order stay the ground state's, so a difference between functionals is the electrons' alone. Against about 20 crystals' measurements, the mean permittivity in PBEsol was typically 10% high, in r²SCAN 4% high and in HSE06 2% off, more at narrow gaps. Our DFT code, or in a repeat VASP, gives the permittivity and the Born charges, and our own scripts impose the crystal's symmetry and the charges' sum rule, and take square roots for the indices.", "caveats": ["It is sometimes given in P3, a subgroup of this structure's P3m1."]}, "notes": ["Our DFT code calculated the response to a field by perturbation theory in PBEsol, on the structure from r²SCAN+rVV10."], "structure": {"cell": {"a": 4.357, "c": 7.012}, "sites": [["Bi", "1a", 0, 0, 0], ["Te", "1b", "1/3", "2/3", 0.2426], ["I", "1c", "2/3", "1/3", 0.7005]], "relaxed_in": "r²SCAN+rVV10", "starting_structure": "a calculated one from the Materials Project"}, "values": {"electronic_permittivity_in_PBEsol": 11.89, "refractive_index_in_PBEsol": 3.448, "birefringence_in_PBEsol": 0.812}, "notes_on_the_results": {"notes": ["Electronic permittivity ε∞, with the ions held: 13.67 in the plane of a and b and 8.32 along c, with a mean of 11.89. Well below the gap and above the vibrations, the mean gives a refractive index of 3.448, and the birefringence is 0.812, with the lower index for a field along c.", "Born charges in e, as means over directions: Bi +4.13 (principal values +1.63, +5.38 and +5.38), Te −1.80 (principal values −2.70, −2.70 and 0.00), I −2.33 (principal values −2.67, −2.67 and −1.63)."]}, "run_times": {"this_calculation": ["Our DFT code, PBEsol single point (3 atoms, 144 k-points): 3 s on 4 vCPUs (Intel Xeon).", "Our DFT code, PBEsol DFPT permittivity and Born charges with their ground state (3 atoms, 144 k-points, 144-point k-mesh for the field's response in a reduced basis): 3.9 min on 4 vCPUs (Intel Xeon).", "Together these used 16 vCPU-minutes."]}}